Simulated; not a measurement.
{"formula": "Ca2Fe(PO4)2·2H2O", "space_group": "P-1", "property": "effective masses", "method": {"name": "r²SCAN+U without spin–orbit coupling or phonons, as the bare bands' conductivity masses, averaged over each edge's carriers at 300 K", "program": "The DFT code and BoltzTraP2 26.3.1"}, "notes": ["A carrier's mass is the harmonic mean over directions.", "The distance to the next band is the least at one k-point, among the states within 0.1 eV of the edge.", "The moments are held in their order, which a real crystal may have lost at 300 K. Another order, even of nearly the same energy, can halve or double a heavy mass.", "Values are capped at 50 mₑ. A heavier mass is only rough, and the interpolation's noise can make it far too light.", "These masses can depend strongly on the U, and with the same U two codes differed by a quarter in one of our tests. Real carriers in such a crystal may hop as small polarons, which are left out.", "The remaining notes are on the crystal's structure and ground state.", "In our tests on oxides, the gap in r²SCAN with a U missed measured ones by 0.5 eV on average, and was about as often too wide as too narrow.", "r²SCAN+U can choose the wrong magnetic order, or give one to a crystal that really has none."], "caution": "Some of these results are doubtful; see the notes after them.", "structure": {"cell": {"a": 5.477, "b": 5.721, "c": 6.543, "alpha": 90.13, "beta": 77.42, "gamma": 71.71}, "sites": [["Ca", "2i", 0.3345, 0.4019, 0.7685], ["Fe", "1a", 0, 0, 0], ["H", "2i", 0.0818, 0.7208, 0.3367], ["H", "2i", 0.1879, 0.0665, 0.5706], ["P", "2i", 0.3497, 0.2404, 0.2335], ["O", "2i", 0.0673, 0.1551, 0.7045], ["O", "2i", 0.1175, 0.2968, 0.1188], ["O", "2i", 0.3009, 0.4551, 0.3981], ["O", "2i", 0.3819, 0.9966, 0.3328], ["O", "2i", 0.3998, 0.7588, 0.9332]], "relaxed_in": "r²SCAN+U (U = 2.5 eV on Fe)", "starting_structure": "a calculated one from the Materials Project"}, "values": {"electron_mass_mₑ": "over 50", "electron_masses_by_direction_mₑ": {"along b": 23, "across that direction": "over 50"}, "electron_density_of_states_mass_mₑ": 21, "effective_density_of_conduction_states_at_300_K_per_cm3": 2.5e+21, "distance_to_the_next_conduction_band_of_its_spin_eV": 0.06, "hole_mass_mₑ": "over 50", "hole_masses_by_direction_mₑ": {"at 12° from [01−1]": "over 50", "at 22° from [011]": "over 50", "at 10° from the normal to the bc plane": "over 50"}, "hole_density_of_states_mass_mₑ": 30, "effective_density_of_valence_states_at_300_K_per_cm3": 4.1e+21, "distance_to_the_next_valence_band_of_its_spin_eV": 1.21}, "ground_state": {"method": "r²SCAN+U", "program": "dft", "energy_above_hull_meV_per_atom": 0, "magnetic_order": "antiferromagnetic"}, "notes_on_the_results": {"notes": ["Electrons: 22.9 mₑ along b and over 980 across that direction, with a harmonic mean of 67. Their density-of-states mass, with all bands and valleys, is 21.3 mₑ. At the edge's own wavevector, the next band of its spin lies 0.08 eV higher. Among the states within 0.1 eV of the edge, that vertical distance falls to about 0.06 eV.", "Holes: 450 mₑ at 12° from [01−1], 2600 at 22° from [011] and 7500 at 10° from the normal to the bc plane, with a harmonic mean of 1100. Their density-of-states mass, with all bands and valleys, is 29.7 mₑ. At the edge's own wavevector, the next band of its spin lies 1.22 eV lower. Among the states within 0.1 eV of the edge, that vertical distance falls to about 1.21 eV.", "The magnetic cell is twice as large as the crystal's primitive cell. That folds the bands, so the next band can be the same one, brought from another wavevector."], "on_the_method": {"known_error": "We have no test on magnets or on bands as narrow as its electrons' and holes', whose masses depend strongly on the functional and the U, and whose real carriers often hop as small polarons."}}, "run_times": {"this_property": ["r²SCAN+U single point with band energies, 5 runs (38 atoms, 120 k-points, spin-polarised): from 53 s (bands at 1 k-point) to 2.3 min (bands at 320 k-points) on 16 vCPUs (Intel Xeon), summing to 6.8 min.", "BoltzTraP2, band interpolation and Boltzmann transport (38 atoms, 6 bands, 74 irreducible k-points): 2 s on 4 vCPUs (AMD EPYC).", "Together these used 1.8 vCPU-hours."]}}